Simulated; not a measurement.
{"formula": "CaY2CuAu2In3", "space_group": "Amm2", "property": "electric field gradients and quadrupole couplings", "method": {"name": "r²SCAN", "program": "dft", "known_error": "These runs use's own PAW data, which differ from the ground state's."}, "notes": ["The gradients are for atoms at rest. Vzz is the tensor's principal value of largest size. A coupling is the size of eQVzz/h, for the isotope's tabulated quadrupole moment Q (Stone, IAEA, INDC(NDS)-0833, 2021). A site's number counts its element's sites in the structure's order.", "Spin–orbit coupling is left out, which can move the gradients at and beside Au and In. In our tests it moved some heavy elements' by next to nothing, and Bi's in Bi₂Se₃ by over half."], "caution": "Some of these results are doubtful; see the notes after them.", "values": {"sites": {"Ca": {"Vzz_1e21_V_per_m2": -1.49, "asymmetry": 0.73, "isotope": "43Ca", "quadrupole_coupling_size_MHz": 1.47, "highest_NQR_line_MHz": 0.298}, "Y": {"Vzz_1e21_V_per_m2": 3.26, "asymmetry": 0.49}, "Cu": {"Vzz_1e21_V_per_m2": 2.66, "asymmetry": 0.04, "isotope": "63Cu", "quadrupole_coupling_size_MHz": 14.1, "highest_NQR_line_MHz": 7.07}, "Au": {"Vzz_1e21_V_per_m2": 24.1, "asymmetry": 0.24, "Vzz_axis": "along a", "isotope": "197Au", "quadrupole_coupling_size_MHz": 319, "highest_NQR_line_MHz": 161}, "In1": {"Vzz_1e21_V_per_m2": -7.08, "asymmetry": 0.34, "isotope": "115In", "quadrupole_coupling_size_MHz": 132, "highest_NQR_line_MHz": 21.8}, "In2": {"Vzz_1e21_V_per_m2": -3.5, "asymmetry": 0.42, "isotope": "115In", "quadrupole_coupling_size_MHz": 65.3, "highest_NQR_line_MHz": 10.7}}}, "structure": {"cell": {"a": 3.859, "b": 13.384, "c": 7.759}, "sites": [["Ca", "2a", 0, 0, 0], ["Y", "4d", 0, 0.2038, 0.3882], ["Cu", "2a", 0, 0, 0.5868], ["Au", "4e", 0.5, 0.1695, 0.0942], ["In", "2b", 0.5, 0, 0.3429], ["In", "4e", 0.5, 0.1222, 0.717]], "relaxed_in": "r²SCAN", "starting_structure": "a calculated one from the Open Quantum Materials Database"}, "ground_state": {"method": "r²SCAN", "program": "dft", "energy_above_hull_meV_per_atom": 0, "magnetic_order": "none"}, "notes_on_the_results": {"notes": ["By Löwdin's projections in the DFT code, Au's d orbitals hold 9.59 electrons, and dxy + dx²−y² − (dxz + dyz)/2 − dz² is −0.01, with z along the axis of Vzz. These counts move charge from anions to cations, so they compare only between sites with like neighbours, and to about 0.03 electron. A positive imbalance makes Vzz more positive, but uneven p orbitals, which aren't counted, often outweigh it.", "The gradient at Au is less sure than the known error says. Those of linear gold(I) were 11 to 38% too small, and those of square-planar gold(III) up to 1.9 mm/s off, most of all where the measured one is near zero.", "At Ca, Y, Cu, In1 and In2, a coarser mesh of k-points may change the gradient by up to a quarter, or by 0.04 × 10²¹ V/m² where it is small."]}, "run_times": {"this_property": ["r²SCAN single point with electric field gradients (9 atoms, 1,944 k-points): 4.8 min on 4 vCPUs (Intel Xeon).", "r²SCAN single point with electric field gradients on a coarser k-mesh as a check (9 atoms, 960 k-points): 1.9 min on 4 vCPUs (Intel Xeon).", "r²SCAN single point (9 atoms, 480 k-points): 71 s on 4 vCPUs (AMD EPYC).", "Together these used 32 vCPU-minutes."]}}